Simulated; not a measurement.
{"formula": "VCrB", "space_group": "Pnma", "property": "Bader charges", "method": {"name": "r²SCAN, with Bader's analysis of the density", "program": "our DFT code", "known_error": "In our tests on over 100 crystals, our DFT code's and VASP's mean charges of an element differed by 0.01 e in the median, and by about 0.3 e at most, in perchlorates, where our DFT code's match a calculation with all the electrons."}, "notes": ["A Bader charge is not an oxidation state: in a salt it's usually smaller, and in an alloy it also counts how the atoms share the space.", "Our own script averages the atoms' charges, and gives any maximum of the density on a bond between two like atoms of a non-metal or metalloid to those atoms.", "Electrons between the atoms, as in an electride, count as an atom's unless the density has a maximum there.", "The remaining notes are on the crystal's structure and ground state.", "r²SCAN puts the magnetic metals Cr, Fe and Co too low in energy beside many of their compounds, so one that has been made can seem unstable, most of all where that element is among its competing phases."], "values": {"mean_charges_e": {"V": 1.07, "Cr": 0.34, "B": -1.41}, "mean_basin_volumes_Å3": {"V": 9.2, "Cr": 10.0, "B": 10.4}}, "structure": {"cell": {"a": 5.732, "b": 2.963, "c": 6.965}, "sites": [["V", "4c", 0.0374, 0.25, 0.1697], ["Cr", "4c", 0.1397, 0.25, 0.5593], ["B", "4c", 0.2571, 0.25, 0.8587]], "relaxed_in": "r²SCAN", "starting_structure": "a calculated one from the Open Quantum Materials Database"}, "ground_state": {"method": "r²SCAN", "program": "our DFT code", "energy_above_hull_meV_per_atom": 117, "magnetic_order": "none"}, "notes_on_the_results": {"notes": ["The remaining notes are on the crystal's structure and ground state.", "Another structure of this formula, one from Alexandria in space group Cmcm, lies 36 meV per atom below the crystal."]}, "run_times": {"this_property": ["Our DFT code, r²SCAN single point with Bader charges (12 atoms, 720 k-points): 54 s on 4 vCPUs (AMD EPYC)."]}}